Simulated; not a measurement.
{"formula": "Y5ScN6", "space_group": "C2/m", "property": "point defect", "of": {"defect": "Co on Sc's site"}, "method": {"name": "HSE06 supercell at one k-point, with the atoms held where r²SCAN left them after a search in PBEsol, and corrected for its size", "program": "VASP 6.6.1, with our DFT code for the band gap and the permittivities, our DFT code for the step to the valence-band top, and pydefect 0.10.1 for the correction", "known_error": "Twelve levels of V to Ni in five semiconductors, none an oxide or halide, lay 0.2 eV too near the valence band on average and up to 0.75. Any check of this hybrid's levels against measurement, here or in the notes, used r²SCAN's step from the supercell's highest filled level to the valence-band top. None was repeated with the hybrid's own step, which is used here. That step is calculated in our DFT code, and is taken to be the same in VASP."}, "notes": ["Charges from +4 to −2 were calculated, in a supercell of 60 atoms whose images lie 9.7 Å apart. There, at one mean-value k-point, away from Γ, VASP relaxed 42 defect structures with PBEsol, and then, with r²SCAN, the best at each charge that the defect held. A relaxation stops, often at its first step in the second functional, once it is predicted to gain under 4 meV more in the first or 8 meV in the second, and that gain is counted. One that runs out of steps may have up to 50 meV left. The size correction (after Kumagai and Oba) uses a static permittivity of 94 to 135 by axis.", "Where Co has a partly filled d or f shell, its levels are less sure, since its structures and spins come from semilocal functionals, and a hybrid too can misplace such a shell.", "An electron that might trap itself beside it wasn't sought. Only the nearest neighbours are listed, so longer bonds may be left out."], "caution": "Some of these results are doubtful; see the notes after them.", "structure": {"cell": {"a": 5.923, "b": 10.26, "c": 5.92, "beta": 109.47}, "sites": [["Y", "2a", 0, 0, 0], ["Y", "4g", 0, 0.335, 0], ["Y", "4h", 0, 0.1669, 0.5], ["Sc", "2d", 0, 0.5, 0.5], ["N", "4i", 0.2568, 0, 0.7452], ["N", "8j", 0.2443, 0.3375, 0.7455]], "relaxed_in": "r²SCAN", "starting_structure": "a calculated one from the Alexandria database"}, "values": {"host_band_gap_eV": 1.07, "stable_charges": [0, -1], "transition_levels": [{"charges": "0/-1", "above_valence_band_eV": 0.13, "below_conduction_band_eV": 0.93}]}, "ground_state": {"method": "r²SCAN", "program": "our DFT code", "energy_above_hull_meV_per_atom": 35, "magnetic_order": "none"}, "notes_on_the_results": {"notes": ["VASP then ran HSE06 on seven of the defect's structures and on the perfect cell, with the atoms held. Those are the states that were stable in r²SCAN or might become so, with any other spin that lay lowest in PBEsol but that neither of the two could hold, and the hybrid hasn't tested any other charge. The valence-band top is the perfect cell's highest level, moved by HSE06's own step from its k-point to the true top, and the gap of 1.1 eV is HSE06's by our DFT code. The step from the perfect cell's highest filled level to the valence-band top is 0.44 eV, by two HSE06 runs in our DFT code on r²SCAN's structures: the perfect supercell at its one k-point, and the crystal's own cell on a k-mesh. Having only one k-point shifts that level, usually downwards through the exact exchange, and counting the step from it cancels that error.", "As the Fermi level rises through the gap, the defect's charge goes from 0 to −1. (0/−1) lies 0.13 eV above the valence-band top and 0.93 eV below the conduction-band bottom. No positive state was found to be stable in the gap (though the crossing (+1/0) lies only 0.20 eV inside the valence band).", "Counting from the valence-band top, the study from r²SCAN's energies, in the same gap, has (+2/+1) at 0.02 eV; (+1/0) at 0.33 eV; (0/−1) at 0.63 eV. Not all of that study's levels are settled.", "At a charge of 0, with four unpaired electrons and 75% of the atoms' spin on one Co, it has 3 N at 1.93 to 2.05 Å, where Sc had 6 N at 2.36 Å (of which 3 N are now 2.91 Å away), and lies 0.5 Å off the site. At a charge of −1, with three unpaired electrons and 88% of the atoms' spin on one Co, it has 3 N at 2.18 to 2.36 Å, where Sc had 6 N at 2.36 Å (of which 3 N are now 2.67 to 2.72 Å away), and lies 0.3 Å off the site.", "In HSE06 some of the charge is in a band at a charge of +4, so that state is left out.", "In r²SCAN another spin lay about as low at a charge of +2. The hybrid may not have been run with that spin, so such a charge may be more stable than it seems here.", "The remaining notes are on the crystal's structure and ground state.", "At its size, the gap in r²SCAN is typically 20 to 40% too narrow, by our tests, and can be under half the real one."]}, "run_times": {"this_property": ["Our DFT code, r²SCAN single point (12 atoms, 4×4×4 k-mesh): 7 s on 4 vCPUs (AMD EPYC).", "Our DFT code, HSE06 single point with band energies (12 atoms, 100 k-points, bands at 5 k-points): 63 s on 16 vCPUs (AMD EPYC).", "Our DFT code, r²SCAN single point with band energies (12 atoms, 5×5×5 k-mesh, bands at 4 k-points): 13 s on 4 vCPUs (AMD EPYC).", "Our DFT code, r²SCAN DFPT Γ-point phonons, permittivity and Born charges with their ground state (12 atoms, 135 k-points, 525-point k-mesh for the density and further k-points of its own for the field's response): 1.7 min on 16 vCPUs (AMD EPYC).", "pydefect, finite-size charge corrections, 50 runs: 2 to 3 s each on 4 vCPUs, summing to 1.8 min.", "Our DFT code, HSE06 single point of the perfect supercell for the step to the valence-band top (60 atoms, 1 k-point): 13 s on 16 vCPUs (Intel Xeon).", "Our DFT code, HSE06 single point with band edges for the step to the valence-band top (12 atoms, 125 k-points): 18 s on 16 vCPUs (Intel Xeon).", "Its runs, timed or not, include those on the perfect crystal, and the semilocal search for the defect's structures."]}}